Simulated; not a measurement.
{"formula": "BaAg2Sb2", "space_group": "P4/nmm", "property": "Bader charges", "method": {"name": "r²SCAN+rVV10, with Bader's analysis of the density", "program": "our DFT code", "known_error": "In our tests on over 100 crystals, our DFT code's and VASP's mean charges of an element differed by 0.01 e in the median, and by about 0.3 e at most, in perchlorates, where our DFT code's match a calculation with all the electrons."}, "notes": ["Sites are numbered by element in the order of the structure's list, and are given only where an element's atoms differ by 0.05 e or more.", "A Bader charge is not an oxidation state: in a salt it's usually smaller, and in an alloy it also counts how the atoms share the space.", "Our own script averages the atoms' charges, and gives any maximum of the density on a bond between two like atoms of a non-metal or metalloid to those atoms.", "Electrons between the atoms, as in an electride, count as an atom's unless the density has a maximum there.", "The values leave out spin–orbit coupling."], "structure": {"origin_choice": 2, "cell": {"a": 4.809, "c": 11.583}, "sites": [["Ba", "2c", 0.25, 0.25, 0.2426], ["Ag", "2a", 0.75, 0.25, 0], ["Ag", "2c", 0.25, 0.25, 0.6335], ["Sb", "2b", 0.75, 0.25, 0.5], ["Sb", "2c", 0.25, 0.25, 0.8684]], "relaxed_in": "r²SCAN+rVV10", "starting_structure": "a calculated one from the Open Quantum Materials Database"}, "values": {"mean_charges_e": {"Ba": 1.32, "Ag": -0.23, "Sb": -0.43}, "charges_of_unlike_sites_e": {"Ag1": -0.16, "Ag2": -0.3, "Sb1": -0.28, "Sb2": -0.59}, "mean_basin_volumes_Å3": {"Ba": 27.7, "Ag": 22.4, "Sb": 30.7}}, "ground_state": {"method": "r²SCAN+rVV10", "program": "our DFT code", "energy_above_hull_meV_per_atom": 6, "magnetic_order": "none"}, "notes_on_the_results": {"notes": ["The remaining notes are on the crystal's structure and ground state.", "The crystal lies 6 meV per atom above another structure of this formula, one from our own calculations in space group C2/m."]}, "run_times": {"this_property": ["Our DFT code, r²SCAN+rVV10 single point with Bader charges (10 atoms, 300 k-points): 30 s on 4 vCPUs (AMD EPYC)."]}}